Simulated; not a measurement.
{"material": "amorphous Ta₇₇Sc₁₆Hf₇ oxide", "family": "amorphous high-κ oxides", "design": {"base": "Ta", "second": "Sc", "second_percent": 16, "third": "Hf", "third_percent": 7, "fourth": null, "fourth_percent": 0, "nitrogen": 0}, "nominal_atomic_percent": {"Hf": 2.12, "O": 69.74, "Sc": 4.84, "Ta": 23.3}, "method": "One cell of this glass, which learned potentials quenched from the melt and DFT then relaxed. One cell's values scatter about the glass's. Springs kept the hot anions from pairing. So fast a quench leaves more disorder than a real glass has, and the composition may really crystallise or unmix. VASP then calculated the cells in r²SCAN+rVV10 at one k-point, without spin. A cell counts as relaxed if no force is over 0.15 eV/Å. A learned potential proposes how the ions follow a strain or a field, and directions in which it slides are pinned. That can leave one cell's modulus a fifth too high. The moduli are Voigt's averages, an upper bound. Neighbours are counted within 1.32 times the cation's usual distance to its three nearest anions, and their means are over the cations. The mean bond length averages each kind of bond's median. The formation energy is from the elements' crystals and molecules, whose runs had their own cutoff and k-meshes, with no correction. The electrons' responses are plain r²SCAN's. The spectrum is of independent electrons on a finer mesh, with the empty bands raised by HSE06's shift. Tauc's line is fitted where α is 30,000 to 200,000 per cm, and no gap is given where it ends well below the cells' lowest transitions. The index is at 633 nm, from ε∞ in a finite field, with that spectrum's dispersion.", "check_against_measurements": {"summary": "Against measurements on dense films and bulk glasses of oxides and oxynitrides, this method's mean error, and its root-mean-square error in a change, were: density 1% low and 5% (45 cases); Young's modulus 18% low and 21% (29 cases); index 1% high and 3% (34 cases); dielectric constant κ 3% low and 37% (76 cases); Tauc gap 13% low and 23% (31 cases, and 1 with no value). Over amorphous materials of all sorts, they were 1% high and 2% for 50 bond lengths, and 1% high and 13% for 53 coordination numbers. No formation energy or thermal conductivity was compared.", "properties": {"density": {"bar": "met", "least_change_taken_as_resolved": "12%"}, "Young's modulus": {"bar": "missed, with an error in a change of 21% (23% among films), against a bar of 11% and 64% for predicting no change", "least_change_taken_as_resolved": "26%"}, "refractive index": {"bar": "missed, with an error in a change of 4.1% among films, against a bar of 3.5% and 19% for predicting no change", "least_change_taken_as_resolved": "7%"}, "dielectric constant κ": {"bar": "missed, with an error in a change of 37% (45% among films), against a bar of 15% and 90% for predicting no change", "least_change_taken_as_resolved": "57%"}, "Tauc gap": {"bar": "missed, with an error in a change of 23%, against a bar of 9% and 39% for predicting no change", "least_change_taken_as_resolved": "26%"}, "mean bond length": {"bar": "missed, with an error in a change of 2.7% among films, against a bar of 2% and 22% for predicting no change", "least_change_taken_as_resolved": "4%"}, "mean coordination number": {"bar": "missed, with an error in a change of 13% (15% among films), against a bar of 10% and 69% for predicting no change", "least_change_taken_as_resolved": "17%"}}}, "atoms_in_the_cell": {"Hf": 2, "O": 69, "Sc": 5, "Ta": 23}, "density_g_per_cm3": 7.206, "youngs_modulus_gpa": 95.216, "mean_coordination": 5.833, "mean_bond_length_angstrom": 1.996, "formation_energy_ev_per_atom": -3.177, "static_dielectric_constant": 21.044, "refractive_index": 2.107, "tauc_gap_ev": 4.722, "bulk_modulus_gpa": 70.07, "shear_modulus_gpa": 37.383, "electronic_dielectric_constant": 4.262, "hse06_gap_between_levels_at_gamma_ev": 4.761, "failures": [], "structure_from_the_learned_potential": {"cubic_cell_side_angstrom": 11.087, "positions_angstrom": {"Hf": [[7.284, 2.463, 4.264], [7.698, 1.359, 0.895]], "O": [[4.039, 0.986, 10.824], [0.131, 9.968, 3.822], [1.39, 10.725, 6.266], [8.893, 0.514, 10.364], [5.525, 8.459, 8.396], [1.623, 5.331, 0.512], [10.782, 2.94, 10.803], [10.518, 6.334, 10.143], [10.984, 4.132, 2.477], [3.883, 6.505, 2.259], [8.118, 2.82, 10.411], [8.066, 8.342, 10.794], [3.393, 10.396, 4.389], [0.335, 0.618, 0.789], [6.908, 4.077, 3.253], [4.641, 10.757, 6.772], [0.983, 10.191, 9.46], [4.467, 3.858, 7.51], [5.088, 1.779, 4.534], [8.427, 10.634, 1.676], [4.677, 8.973, 10.724], [0.37, 1.545, 3.535], [2.709, 2.521, 5.976], [3.747, 6.498, 8.037], [10.714, 3.673, 8.374], [6.461, 3.047, 6.043], [8.542, 4.941, 0.94], [8.664, 6.113, 4.261], [6.48, 10.911, 11.011], [10.931, 5.127, 6.313], [8.319, 5.229, 6.706], [7.834, 5.707, 9.848], [10.776, 9.094, 1.028], [8.475, 2.802, 7.786], [8.921, 8.807, 3.604], [2.193, 8.089, 10.585], [9.003, 3.421, 4.707], [5.479, 9.854, 2.32], [9.011, 0.663, 4.35], [5.942, 5.874, 6.652], [1.371, 7.623, 2.212], [9.141, 2.318, 1.933], [5.82, 4.371, 9.455], [6.088, 2.719, 0.741], [6.824, 1.037, 2.868], [7.164, 10.45, 8.242], [0.03, 7.169, 4.369], [4.329, 4.707, 4.721], [7.519, 8.288, 6.215], [2.378, 7.964, 5.592], [3.633, 3.657, 10.629], [6.493, 10.359, 4.788], [1.972, 2.524, 1.403], [9.68, 6.869, 1.856], [2.061, 4.413, 8.715], [4.259, 3.731, 2.385], [4.217, 0.918, 2.191], [10.583, 0.863, 8.463], [3.94, 6.321, 10.455], [5.966, 6.577, 4.157], [10.968, 2.339, 6.106], [2.903, 9.112, 8.064], [6.042, 5.49, 1.139], [2.225, 5.5, 6.095], [2.725, 10.089, 1.082], [9.95, 10.567, 6.35], [0.235, 8.135, 7.246], [9.479, 9.404, 8.905], [4.725, 8.434, 5.927]], "Sc": [[6.755, 4.298, 7.624], [0.522, 4.634, 10.068], [4.088, 6.491, 5.951], [9.149, 4.782, 2.883], [1.408, 3.737, 6.878]], "Ta": [[11.03, 0.331, 4.972], [4.582, 10.525, 0.683], [3.809, 8.018, 9.305], [6.105, 9.453, 6.919], [8.036, 10.422, 3.456], [7.381, 6.555, 5.491], [9.636, 3.694, 6.482], [9.714, 2.232, 9.321], [10.661, 8.238, 2.783], [4.96, 0.001, 3.714], [4.415, 3.151, 5.716], [0.042, 2.39, 1.869], [5.236, 5.29, 2.838], [8.973, 6.65, 11.045], [6.949, 4.297, 11.027], [10.887, 9.991, 7.908], [1.039, 10.127, 0.238], [0.822, 6.858, 5.986], [3.888, 4.812, 9.176], [3.087, 9.71, 6.216], [7.898, 10.055, 9.927], [2.501, 6.831, 0.964], [3.765, 2.491, 1.023]]}}, "structure_relaxed_by_dft": {"cubic_cell_side_angstrom": 11.045, "positions_angstrom": {"Hf": [[7.276, 2.428, 4.235], [7.658, 1.377, 0.85]], "O": [[4.031, 0.887, 10.803], [0.039, 9.878, 3.824], [1.293, 10.63, 6.256], [8.838, 0.528, 10.27], [5.52, 8.593, 8.424], [1.612, 5.319, 0.523], [10.762, 2.93, 10.758], [10.495, 6.366, 10.082], [10.972, 4.092, 2.484], [3.866, 6.487, 2.286], [8.09, 2.825, 10.368], [7.971, 8.307, 10.759], [3.313, 10.305, 4.343], [0.374, 0.573, 0.771], [6.891, 4.069, 3.242], [4.558, 10.802, 6.696], [0.975, 10.135, 9.428], [4.446, 3.845, 7.501], [5.068, 1.803, 4.496], [8.414, 10.598, 1.573], [4.707, 8.827, 10.842], [0.335, 1.472, 3.489], [2.696, 2.505, 5.946], [3.801, 6.514, 8.026], [10.694, 3.632, 8.308], [6.441, 3.024, 6.023], [8.553, 4.915, 0.91], [8.639, 6.09, 4.273], [6.447, 10.869, 10.957], [10.911, 5.067, 6.243], [8.307, 5.192, 6.691], [7.829, 5.683, 9.795], [10.687, 9.042, 0.994], [8.451, 2.769, 7.77], [8.777, 8.737, 3.507], [2.193, 8.091, 10.535], [8.985, 3.395, 4.669], [5.701, 9.857, 2.44], [8.89, 0.573, 4.266], [5.942, 5.842, 6.642], [1.365, 7.653, 2.182], [9.119, 2.287, 1.897], [5.795, 4.409, 9.431], [6.031, 2.718, 0.694], [6.787, 1.085, 2.803], [7.164, 10.516, 8.15], [0.042, 7.086, 4.304], [4.319, 4.705, 4.699], [7.482, 8.303, 6.215], [2.377, 7.924, 5.564], [3.607, 3.585, 10.553], [6.449, 10.422, 4.878], [1.996, 2.479, 1.405], [9.623, 6.827, 1.855], [2.034, 4.473, 8.682], [4.26, 3.713, 2.362], [4.221, 0.864, 2.214], [10.577, 0.838, 8.425], [3.93, 6.302, 10.444], [5.944, 6.59, 4.169], [10.881, 2.231, 6.04], [2.903, 9.109, 8.056], [6.046, 5.518, 1.147], [2.251, 5.472, 6.114], [2.764, 10.0, 1.14], [9.81, 10.526, 6.377], [0.208, 8.066, 7.197], [9.436, 9.341, 8.885], [4.709, 8.442, 5.966]], "Sc": [[6.749, 4.265, 7.622], [0.507, 4.649, 10.031], [4.091, 6.487, 5.936], [9.151, 4.787, 2.863], [1.417, 3.72, 6.87]], "Ta": [[10.823, 0.359, 4.963], [4.631, 10.438, 0.747], [3.865, 8.019, 9.287], [6.097, 9.549, 6.836], [7.834, 10.304, 3.28], [7.363, 6.56, 5.497], [9.596, 3.665, 6.451], [9.687, 2.192, 9.292], [10.613, 8.246, 2.79], [4.896, 0.022, 3.798], [4.402, 3.155, 5.708], [0.057, 2.353, 1.833], [5.234, 5.274, 2.847], [8.959, 6.666, 11.014], [6.943, 4.321, 10.994], [10.859, 9.937, 7.862], [1.077, 10.015, 0.246], [0.826, 6.808, 5.937], [3.871, 4.814, 9.158], [3.025, 9.681, 6.212], [7.858, 10.001, 9.838], [2.509, 6.823, 0.963], [3.793, 2.448, 1.005]]}}, "run_times": ["melt and quench on the learned potential PET-MAD-S 1.6 (with VASP's single points, to correct its pressure), 6 runs (99 to 100 atoms): 3,561 to 4,285 s each on 4 vCPUs (Intel Xeon).", "r²SCAN+rVV10 relaxation in VASP, 6 runs (99 to 100 atoms): 727 to 2,853 s each on 16 vCPUs (AMD EPYC, Intel Xeon).", "r²SCAN response to a field in VASP, 4 runs (99 atoms): 1,836 to 2,640 s each on 16 vCPUs (AMD EPYC, Intel Xeon).", "r²SCAN+rVV10 force constants in VASP, 4 runs (99 atoms): 722 to 962 s each on 16 vCPUs (AMD EPYC).", "r²SCAN+rVV10 elastic constants in VASP, 6 runs (99 to 100 atoms): 1,119 to 1,701 s each on 16 vCPUs (AMD EPYC, Intel Xeon).", "HSE06 levels in VASP, 4 runs (99 atoms): 286 to 364 s each on 16 vCPUs (AMD EPYC, Intel Xeon).", "r²SCAN optical spectrum in VASP, 4 runs (99 atoms): 674 to 930 s each on 16 vCPUs (Intel Xeon).", "r²SCAN response to a field in VASP (again, by damped steps, as the Born charges had missed their sum rule) (99 atoms): 2,660 s on 16 vCPUs (Intel Xeon)."]}